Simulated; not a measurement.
{"formula": "Ba9Ge4O", "space_group": "I4/m", "property": "Seebeck coefficient against doping and temperature", "of": {"carriers": "electrons"}, "method": {"name": "Boltzmann equation at a constant relaxation time, on r²SCAN's bands with spin–orbit coupling", "program": "The DFT code and BoltzTraP2 26.3.1", "known_error": "In our tests on 18 doped crystals with gaps under 1 eV in r²SCAN, it missed 76 measured coefficients by 24 μV/K in the median, and nine in ten by under 100. Our checks add no k-points between the lines that a note describes, so a value can occasionally be off by several times what they show, above all where many bands cross near an edge, as in a supercell."}, "notes": ["The undoped values hang on the gap, and the coefficient above all on the assumption that electrons and holes have the same relaxation time. At 300 K they hold only for a perfect crystal, since a real one's defects can outnumber so few carriers.", "Each mass is that of one parabolic band with as many electrons and the same conductivity or Seebeck coefficient. Those are of the electrons alone, and count the undoped crystal's own among them.", "The values without an axis are for grains of all orientations side by side.", "While one sign of carrier conducts, the coefficient depends on how the relaxation time changes with energy, and not on its length. The second set of values has scattering in proportion to the density of states, which in doped crystals missed measurements by more, nearly always falling short, and sometimes had the wrong sign.", "The highest power factor is sought among the dopings of 10¹⁷ to 10²¹ per cm³ that give the coefficient the carriers' own sign, and leave the Fermi level within 0.5 eV of the gap.", "Doping only moves the Fermi level in the static crystal's bands, which is crude at 10²¹ per cm³. Phonon drag and polarons are left out, and whether the crystal can be so doped or so heated isn't calculated."], "caution": "Some of these results are doubtful; see the notes after them.", "values": {"net_doping_per_cm3": [1e+18, 1e+19, 1e+20, 1e+21], "seebeck_coefficient_microvolt_per_K": {"300 K": [-425, -244, -100, -32], "600 K": [-230, -296, -178, -62], "900 K": [-154, -173, -208, -90]}, "seebeck_coefficient_with_scattering_by_density_of_states_microvolt_per_K": {"300 K": [-291, -125, -42, 42], "600 K": [-271, -225, -88, 31], "900 K": [-193, -188, -130, 5]}, "seebeck_coefficient_by_axis_microvolt_per_K": {"a": {"300 K": [-417, -237, -99, -38], "600 K": [-255, -302, -180, -69], "900 K": [-185, -200, -217, -97]}, "c": {"300 K": [-444, -257, -102, -20], "600 K": [-187, -284, -175, -46], "900 K": [-102, -126, -192, -74]}}, "conductivity_over_relaxation_time_1e18_per_ohm_m_s": {"300 K": [0.083, 0.78, 6.2, 29], "600 K": [0.4, 0.72, 5.0, 25], "900 K": [1.8, 2.0, 4.1, 21]}, "conductivity_over_relaxation_time_by_axis_1e18_per_ohm_m_s": {"a": {"300 K": [0.086, 0.78, 6.0, 29], "600 K": [0.38, 0.71, 4.9, 26], "900 K": [1.7, 1.9, 4.0, 22]}, "c": {"300 K": [0.079, 0.77, 6.7, 28], "600 K": [0.44, 0.76, 5.3, 24], "900 K": [2.0, 2.1, 4.2, 20]}}, "undoped_seebeck_coefficient_microvolt_per_K": {"300 K": -342, "600 K": -209, "900 K": -152}, "undoped_seebeck_coefficient_with_scattering_by_density_of_states_microvolt_per_K": {"300 K": -518, "600 K": -275, "900 K": -193}, "undoped_seebeck_coefficient_by_axis_microvolt_per_K": {"a": {"300 K": -392, "600 K": -238, "900 K": -183}, "c": {"300 K": -246, "600 K": -160, "900 K": -99}}, "undoped_conductivity_over_relaxation_time_1e18_per_ohm_m_s": {"300 K": 0.0051, "600 K": 0.38, "900 K": 1.8}, "undoped_conductivity_over_relaxation_time_by_axis_1e18_per_ohm_m_s": {"a": {"300 K": 0.005, "600 K": 0.36, "900 K": 1.7}, "c": {"300 K": 0.0053, "600 K": 0.41, "900 K": 2.0}}, "undoped_carriers_of_each_sign_per_cm3": {"300 K": 4.7e+16, "600 K": 5.2e+18, "900 K": 3.7e+19}, "fermi_level_above_the_conduction_band_bottom_eV": {"300 K": [-0.05, 0.02, 0.11, 0.31], "600 K": [-0.09, -0.05, 0.08, 0.28], "900 K": [-0.08, -0.07, 0.02, 0.25]}, "conductivity_mass_in_electron_masses": {"300 K": [0.34, 0.36, 0.45, 0.98], "600 K": [0.49, 0.49, 0.57, 1.1], "900 K": [0.73, 0.73, 0.78, 1.3]}, "seebeck_mass_in_electron_masses": {"300 K": [0.59, 0.65, 0.78, 1.1], "600 K": [0.78, 0.79, 0.86, 1.0], "900 K": [0.93, 0.94, 0.96, 1.1]}, "highest_power_factor_over_relaxation_time_1e10_W_per_m_K2_s": {"300 K": 6.5, "600 K": 16, "900 K": 23}, "doping_at_that_power_factor_per_cm3": {"300 K": 6e+19, "600 K": 2e+20, "900 K": 3e+20}, "seebeck_coefficient_at_that_power_factor_microvolt_per_K": {"300 K": -126, "600 K": -147, "900 K": -154}, "gap_of_these_bands_eV": 0.32}, "structure": {"cell": {"a": 13.491, "c": 5.591}, "sites": [["Ba", "2a", 0, 0, 0], ["Ba", "8h", 0.1204, 0.3543, 0], ["Ba", "8h", 0.3289, 0.607, 0], ["Ge", "8h", 0.0993, 0.7559, 0], ["O", "2b", 0, 0, 0.5]], "relaxed_in": "r²SCAN", "starting_structure": "a calculated one, made by putting other elements into a structure from the Materials Project or the Crystallography Open Database and relaxing it with the learned potential PET-OMat"}, "ground_state": {"method": "r²SCAN", "program": "dft", "energy_above_hull_meV_per_atom": 31, "magnetic_order": "none"}, "notes_on_the_results": {"notes": ["The undoped crystal's own electrons and holes change the coefficient by 10 μV/K or more up to 10¹⁹ per cm³ at 600 K and up to 10²⁰ at 900 K, and the second set's often at heavier doping and lower temperature too. Those values hang on the gap, and on giving electrons and holes the same relaxation time. r²SCAN usually makes a gap too narrow. HSE06 gives these bands a gap of 0.39 eV.", "The bands have a gap of 0.32 eV, against a gap of 0.31 eV without spin–orbit coupling.", "Within 0.3 eV of their bottom, the conduction bands have minima at Γ (one valley) and at a point near k = (1, 0, 0.17) (2 valleys, 0.03 eV higher). Here k is in the reciprocal axes of the conventional cell. Valleys with a barrier of under 15 meV between them count as one. Where two bands cross, the interpolation can make the crossing look like a valley.", "The sums count the calculated bands' states within 1.2 eV of the band edges, with BoltzTraP2's limit on the Fermi function's argument (fd._FD_XMAX) set to 60. For the second set, our script finds the mean squared velocity at each energy in bins of 0.005 meV, on up to eight randomly shifted k-meshes.", "BoltzTraP2 interpolated the bands from 495 k-points that symmetry leaves distinct, and misses further points near the edges by about 2 meV. The crystal's lattice planes lie up to 9.5 Å apart, so each k-point near a band edge was put on a line of 12 across the zone, at right angles to those planes. As a check, the sums were repeated with lines of half as many, with other random shifts. That changes the given tables of Seebeck coefficients and conductivities by 3% or less, with a coefficient's size taken as at least 86 μV/K and at most 500.", "The remaining notes are on the crystal's structure and ground state.", "In r²SCAN, a gap as narrow as this crystal's is often half the real one, or less."]}, "run_times": {"this_property": ["r²SCAN+SOC single point with band energies, 6 runs (14 atoms, 48 k-points): from 18 s (bands at 3 k-points) to 3.2 min (bands at 186 k-points) on 16 vCPUs, summing to 8.6 min.", "BoltzTraP2, band interpolation and Boltzmann transport, 2 runs (14 atoms, 17 bands): 22 s (311 irreducible k-points) and 26 s (495 irreducible k-points) on 4 vCPUs (AMD EPYC).", "BoltzTraP2, band interpolation and search for valleys (14 atoms, 17 bands, 130 irreducible k-points): 4 s on 4 vCPUs (AMD EPYC).", "Together these used 2.4 vCPU-hours."]}}